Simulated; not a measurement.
{"formula": "CaAlTaO5", "space_group": "C2/c", "property": "point defect", "of": {"defect": "N on O's site", "site": ["O", "4e", 0, 0.0744, 0.25]}, "method": {"name": "r²SCAN supercell at one k-point, searched from several starting structures in PBEsol, relaxed in VASP, given its energies by single points in our DFT code, corrected for its size, and set against HSE06's band edges", "program": "VASP 6.6.1 for the supercells' structures, with our DFT code for their energies, our DFT code for the band edges and the permittivity, and pydefect 0.10.1 for the correction", "known_error": "Twenty-four acceptors' levels were 0.26 eV from measured ones on average, and mostly too deep; formation energies were 0.5 eV off for Schottky and Frenkel pairs, nearly all in halides, and a like calculation of neutral oxygen vacancies was 0.8 eV off. All those tests but the oxygen vacancies' had VASP's energies for the supercells, and not our DFT code's. The cells weren't relaxed again in our DFT code, which would usually change the energies only slightly. A capture's relaxation and emission peak are more sensitive to that."}, "notes": ["No charge more positive than +3 was calculated, though it may reach one, so a level may be missing, and the formation energy too high. Only the nearest neighbours are listed, so longer bonds may be left out. In such a compound of Ta, HSE06's gap may be too wide as well as too narrow, and the levels' depths err with it. The edges' error also passes into the formation energies of charged states, and of those with a shallow or localised carrier.", "The remaining notes are on the crystal's structure and ground state.", "In a wide-gap oxide of Ti, V, Nb, Ta, Mo or W, the gap in r²SCAN is typically 0 to 15% below the measured edge of absorption, by our tests."], "structure": {"cell": {"a": 6.719, "b": 8.939, "c": 7.368, "beta": 114.4}, "sites": [["Ca", "4e", 0, 0.3325, 0.25], ["Al", "4e", 0, 0.6835, 0.25], ["Ta", "4a", 0, 0, 0], ["O", "4e", 0, 0.0744, 0.25], ["O", "8f", 0.1037, 0.2038, 0.6128], ["O", "8f", 0.1913, 0.4419, 0.9127]], "relaxed_in": "r²SCAN", "starting_structure": "a calculated one from the Materials Project"}, "values": {"host_band_gap_eV": 5.54, "stable_charges": [3, 2, 0, -1], "further_charges_may_be_stable": true, "transition_levels": [{"charges": "+3/+2", "above_valence_band_eV": null, "below_conduction_band_eV": null}, {"charges": "+2/0", "above_valence_band_eV": null, "below_conduction_band_eV": null}, {"charges": "0/-1", "above_valence_band_eV": 2.21, "below_conduction_band_eV": 3.34}], "formation_energy_with_fermi_level_at_valence_band_top_eV": {"+3": null, "+2": null, "+1": null, "0": 2.51, "-1": 4.72}, "formation_energy_with_fermi_level_in_mid_gap_eV": 1.95, "growth_for_these_energies": {"favours_the_defect": "most", "chemical_potentials_from_elements_at_0_K_eV": {"N": -1.03, "O": -3.84}, "in_equilibrium_with": ["the phases into which the crystal would decompose, in its place", "N₂ gas at 1000 K and 1 bar", "solid Al₂O₃ from the Materials Project", "solid CaTa₂O₆ from the Materials Project", "solid Ca₂AlTaO₆ from OQMD", "solid TaN from the Materials Project"]}, "unpaired_electrons": {"+3": null, "+2": null, "0": 1, "-1": 0}, "capture_of_a_carrier": {"charge_before": 0, "captures": "electron", "zero_phonon_line_eV": 3.34, "relaxation_energy_eV": 1.64, "mean_phonon_energy_meV": 57, "huang_rhys_factor": null, "classical_barrier_to_nonradiative_capture_eV": null, "emission_peak_if_radiative_eV": 1.69, "emission_width_at_300_K_eV": 0.8}}, "ground_state": {"method": "r²SCAN", "program": "our DFT code", "energy_above_hull_meV_per_atom": 7, "magnetic_order": "none"}, "notes_on_the_results": {"notes": ["Charges from +3 to −1 were calculated, in a supercell of 80 atoms whose images lie 10.3 Å apart. There, at one mean-value k-point, away from Γ, VASP relaxed 19 defect structures with PBEsol, and then, with r²SCAN, the best at each charge that the defect held. A relaxation stops, often at its first step in the second functional, once it is predicted to gain under 4 meV more in the first or 8 meV in the second, and that gain is counted. One that runs out of steps may have up to 50 meV left. The size correction (after Kumagai and Oba) uses a static permittivity of 12 to 55 by axis. Of three sites it is on the one that is lowest at a charge of −1, by 0.01 and 0.11 eV in PBEsol. Its other charges were started only there, and on another site its levels may differ.", "Aligned by the mean electrostatic potential, HSE06's valence-band top lies 0.76 eV below r²SCAN's, and its conduction-band bottom 0.31 eV above r²SCAN's, whose gap is 4.47 eV with the supercell's settings. These values leave out spin–orbit coupling, which narrows the ground state's gap by 0.05 eV. Unless it is said below, a deep level stays put while those edges move, so its depth changes by that edge's shift.", "The formation energies and levels are from single points in our DFT code with r²SCAN, at the same k-point, on the structures that VASP relaxed: the perfect cell's and the defect's at charges of +3, +2, +1, 0 and −1. The elements' energies are our DFT code's too, as the chemical potentials are. The structures, the spins, the orbitals that decide which states count and the relaxation that follows a capture are VASP's. So are r²SCAN's own gap and band edges above, and the energy by which the perfect crystal traps a carrier, which therefore compares only roughly with the energies here.", "A charge between +2 and 0 may be stable too.", "At a charge of −1, it has 2 Ta at 1.89 Å and 1 Ca at 2.33 Å, where O had 2 Ta at 1.96 Å and 1 Ca at 2.31 Å. At a charge of 0, with one unpaired electron and 68% of the atoms' spin on one N, it has 2 Ta at 2.02 Å and 1 Ca at 2.39 Å, where O had 2 Ta at 1.96 Å and 1 Ca at 2.31 Å. At a charge of +2, with one unpaired electron and 65% of the atoms' spin on one N, it has 1 O at 1.39 Å and 1 Ta at 2.07 Å, where O had 2 Ta at 1.96 Å and 1 Ca at 2.31 Å (of which 1 Ca is now 2.59 Å away and 1 Ta is now 2.45 Å away), and lies 0.7 Å off the site, and one O atom has moved 0.9 Å towards the defect's site. At a charge of +3, it has 2 O at 1.46 to 1.50 Å, 1 Ta at 2.05 Å and 1 Ca at 2.44 Å, where O had 2 Ta at 1.96 Å and 1 Ca at 2.31 Å (of which 1 Ta is now 3.77 Å away), and lies 1.6 Å off the site.", "These energies put the crystal 7 meV per atom above its competing phases of other formulas, which is within the functional's error, so it is taken as level with them, which narrows the chemical potentials' range or fixes them.", "At a charge of 0 the defect can capture an electron from the conduction-band bottom, which frees 3.34 eV. The atoms then move, by 4.6 amu^½ Å in mass-weighted distance, and give 1.64 eV to phonons, so the emission peaks at 1.69 eV. Of that relaxation, 0.45 eV is the correction for the cell's size, mostly for the ions' polarisation beyond it. The motion and its forces are only those within the cell. By the forces that set off that motion, the phonons' mean energy is 57 meV. That makes the band 0.72 eV wide at half its height in the cold, and 0.80 eV at 300 K. The classical barrier to capture and the Huang–Rhys factor are too sensitive to the small forces that were left on the initial structure to be given. Any error in HSE06's gap passes into these energies. Stiff modes rule the phonons' mean energy, so a Huang–Rhys factor made from it would be a lower bound. The electron is taken from its band's edge, though by this method it first traps itself in this crystal, by 0.36 eV, which would lower the zero-phonon line by as much. In our tests in GaN, this method's emission peaks were 0.15 to 0.9 eV too low.", "N₂ and O₂ are taken as no richer than at 1000 K and 1 bar, and all else is at 0 K. With the Fermi level near enough to the valence-band top, or less than 0.83 eV below the conduction-band bottom, its energy is below zero, so it would form until it had pushed the Fermi level back.", "With two or more holes, this defect may have a lower structure than the search found, since the atoms around it can then bond or move in more ways than were tried. So the values that this is likeliest to change aren't given, and the others are for the structures that were found."]}, "run_times": {"this_property": ["Our DFT code, r²SCAN single point (16 atoms, 48 k-points): 11 s on 4 vCPUs (Intel Xeon Platinum 8488C).", "Our DFT code, HSE06 single point with band energies (16 atoms, 30 k-points, bands at 2 k-points): 37 s on 16 vCPUs (AMD EPYC).", "Our DFT code, r²SCAN single point with band energies (16 atoms, 96 k-points, bands at 4 k-points): 16 s on 4 vCPUs (AMD EPYC).", "Our DFT code, r²SCAN DFPT Γ-point phonons, permittivity and Born charges with their ground state (16 atoms, 48 k-points, further k-points of its own for the field's response): 32 s on 16 vCPUs (AMD EPYC).", "pydefect, finite-size charge corrections, 22 runs: 2 to 4 s each on 4 vCPUs, summing to 66 s.", "Our DFT code, r²SCAN single point, 6 runs (80 atoms, 1 k-point): from 24 s (charged cell) to 60 s (spin-polarised, charged cell) on 4 vCPUs (Intel Xeon), summing to 3.5 min.", "Its runs, timed or not, include those on the perfect crystal, and any on an element, but not those behind its hull of competing phases."]}}